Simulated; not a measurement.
{"formula": "CuScSnS3", "space_group": "Cmcm", "property": "Bader charges", "method": {"name": "r²SCAN, with Bader's analysis of the density", "program": "our DFT code", "known_error": "In our tests on over 100 crystals, our DFT code's and VASP's mean charges of an element differed by 0.01 e in the median, and by about 0.3 e at most, in perchlorates, where our DFT code's match a calculation with all the electrons."}, "notes": ["A Bader charge is not an oxidation state: in a salt it's usually smaller, and in an alloy it also counts how the atoms share the space.", "Our own script averages the atoms' charges, and gives any maximum of the density on a bond between two like atoms of a non-metal or metalloid to those atoms.", "The values leave out spin–orbit coupling.", "The remaining notes are on the crystal's structure and ground state.", "r²SCAN puts Cu's and Ag's filled d levels too high, so such a compound's gap is typically 0.6 to 1.1 eV too narrow, and can close."], "values": {"mean_charges_e": {"Cu": 0.43, "Sc": 1.84, "Sn": 1.17, "S": -1.15}, "mean_basin_volumes_Å3": {"Cu": 12.1, "Sc": 10.1, "Sn": 21.1, "S": 24.4}}, "structure": {"cell": {"a": 3.771, "b": 12.727, "c": 9.72}, "sites": [["Cu", "4c", 0, 0.4692, 0.25], ["Sc", "4a", 0, 0, 0], ["Sn", "4c", 0, 0.7513, 0.25], ["S", "4c", 0, 0.0772, 0.25], ["S", "8f", 0, 0.3651, 0.0594]], "relaxed_in": "r²SCAN", "starting_structure": "a calculated one from the Open Quantum Materials Database"}, "ground_state": {"method": "r²SCAN", "program": "our DFT code", "energy_above_hull_meV_per_atom": 55, "magnetic_order": "none"}, "run_times": {"this_property": ["Our DFT code, r²SCAN single point with Bader charges (12 atoms, 160 k-points): 30 s on 4 vCPUs (Intel Xeon)."]}}